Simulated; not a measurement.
{"formula": "YB", "space_group": "Cmcm", "property": "relaxed structure and formation energy", "method": {"name": "r²SCAN+rVV10", "program": "dft", "known_error": "On layered crystals in our tests, it missed measured formation enthalpies by 0.08 eV per atom and volumes by 1.9% on average. Its competing phases and elements may have used one too. Put on one zero, their energies agreed within 0.13 meV per atom in nine of ten, but about one magnetic run in fifty ended in another state."}, "notes": ["A learned potential took the relaxation's first steps, and DFT finished it. No distortion of lower symmetry was looked for, except any that an order of spins or orbitals brings, so the crystal may be unstable against one.", "The hull is built from a list of measured and predicted phases of these elements, in the same method. Most of those were relaxed by a learned potential and then loosely by DFT, which in a few left the potential's cell as it was.", "In our tests the cohesive energies of 22 transition metals missed by 0.4 eV per atom on average, and a compound carries its elements' errors in proportion.", "The states at the Fermi level are averaged over about 0.1 eV.", "Our list of phases has no other structure of this formula, so none was compared."], "structure": {"cell": {"a": 3.553, "b": 12.916, "c": 3.187}, "sites": [["Y", "4c", 0, 0.1254, 0.25], ["B", "4c", 0, 0.477, 0.25]], "relaxed_in": "r²SCAN+rVV10", "before_relaxation": {"source": "a calculated one from the Alexandria database", "space_group": "Cmcm", "cell": {"a": 3.564, "b": 12.923, "c": 3.199}, "sites": [["Y", "4c", 0, 0.125, 0.25], ["B", "4c", 0, 0.477, 0.25]]}}, "values": {"formation_energy_eV_per_atom": -0.461, "energy_above_hull_meV_per_atom": 28, "cohesive_energy_eV_per_atom": 5.78, "band_gap_eV": 0.0, "states_at_fermi_level_per_eV_per_atom": 0.61, "unenhanced_sommerfeld_coefficient_mJ_per_K2_per_mol_of_atoms": 1.44, "density_g_per_cm3": 4.53, "volume_Å3_per_atom": 18.28, "magnetic_order": "none", "dimensions_of_bonding": 2, "is_polar": false, "nearest_neighbours_Å": {"B–B": 1.7, "Y–B": 2.61}, "neighbours": {"Y": "6 B (2 at 2.61 and 4 at 2.73 Å) and 6 Y (2 at 3.19, 2 at 3.55 and 2 at 3.61 Å)", "B": "2 B at 1.70 Å (139° apart) and 6 Y (2 at 2.61 and 4 at 2.73 Å)"}, "lowest_mixture_of_other_formulas": [{"formula": "YB2", "space_group": "P6/mmm", "share_of_atoms": 0.75, "formation_energy_eV_per_atom": -0.653, "structure_is_from": "the Materials Project"}, {"formula": "Y", "share_of_atoms": 0.25}], "energy_above_that_mixture_meV_per_atom": 28}, "notes_on_the_results": {"notes": ["The strongest bonds, judged by their lengths, form layers, and the shortest contact between those is Y–Y at 4.01 Å.", "The formation energy is relative to hcp Y (ferromagnetic in r²SCAN+rVV10, unlike the real metal; the moments lower it by about 40 meV per atom) and α-rhombohedral B.", "The relaxed crystal is itself among the listed phases, one from Alexandria.", "No lower state came from starting with parallel or opposed spins."]}, "run_times": {"relaxation_and_ground_state": ["The learned potential PET-MAD, first guess at the structure, which DFT may not use (4 atoms): 10 s on 4 vCPUs (AMD EPYC).", "r²SCAN+rVV10 single point, 10 runs: from 4 s (4 atoms, 448 k-points, light settings) to 12 s (8 atoms, 224 k-points, spin-polarised, light settings) on 4 vCPUs (AMD EPYC), summing to 77 s.", "r²SCAN+rVV10 single point, 2 runs (8 atoms, spin-polarised, light settings): 8 s (288 k-points) and 8 s (280 k-points) on 16 vCPUs (AMD EPYC).", "r²SCAN+rVV10 relaxation (4 atoms, 540 k-points, 7 steps): 12 s on 4 vCPUs (AMD EPYC).", "r²SCAN+rVV10 relaxation (4 atoms, 3,072 k-points, 6 steps): 11 s on 16 vCPUs (AMD EPYC).", "r²SCAN+rVV10 single point with band energies (4 atoms, 540 k-points, bands at 472 k-points): 5 s on 16 vCPUs (Intel Xeon).", "Together these used 15 vCPU-minutes."]}}